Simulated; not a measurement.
{"formula": "MoFeRh6", "space_group": "P4/mmm", "property": "magnetic ground state among collinear orders", "method": {"name": "r²SCAN", "program": "dft", "known_error": "On metals of V to Ni other than oxides and halides in our tests, it told rightly whether a magnet has a net moment or is an antiferromagnet in 82 of 96, made strong magnets' net moments 14% too large on average, and gave moments to 13 of 22 that have no magnetic order. Its competing phases and elements may have used any of our builds. Put on one zero, their energies agreed within 0.13 meV per atom in nine of ten, but about one magnetic run in fifty ended in another state."}, "notes": ["The moments are spins alone, and a site's is that within a sphere whose radius is about 0.4 of its atom's shortest bond.", "A label such as Rh2 counts that element's sites, in the structure's order.", "r²SCAN puts the magnetic metals Cr, Fe and Co too low in energy beside many of their compounds, so one that has been made can seem unstable, most of all where that element is among its competing phases.", "Plain r²SCAN's moments in the antiferromagnetic metals that we tested were about right where the measured ones are large, but 1 to 2 μB too high where those are about 2 μB or less. Plain r²SCAN also gives moments, small or large, to many metals that have no magnetic order."], "caution": "Some of these results are doubtful; see the notes after them.", "values": {"magnetic_order": "antiferromagnetic", "kind_of_order_is_decided_in_this_method": true, "net_moment_μB_per_formula_unit": 0.0, "site_moments_μB": {"Fe": [3.44, -3.44], "Rh2": [0.28, -0.28], "Rh3": [0.16, -0.16]}, "list_of_orders": [{"order": "the ground state's order (spins opposed in none of the Fe–Fe pairs at 3.81 Å and all at 7.60 Å)", "energy_meV_per_magnetic_atom": -19.0}, {"order": "parallel spins", "energy_meV_per_magnetic_atom": 0}, {"order": "spins opposed in half of the Fe–Fe pairs at 3.81 Å and all at 7.60 Å", "energy_meV_per_magnetic_atom": 9.9}, {"order": "spins opposed in half of the Fe–Fe pairs at 3.81 Å and none at 7.60 Å", "energy_meV_per_magnetic_atom": 18.8}, {"order": "spins opposed in all of the Fe–Fe pairs at 3.81 Å and none at 7.60 Å", "energy_meV_per_magnetic_atom": 51}]}, "structure": {"cell": {"a": 3.808, "c": 7.601}, "sites": [["Mo", "1a", 0, 0, 0], ["Fe", "1b", 0, 0, 0.5], ["Rh", "1c", 0.5, 0.5, 0], ["Rh", "1d", 0.5, 0.5, 0.5], ["Rh", "4i", 0, 0.5, 0.2484]], "relaxed_in": "r²SCAN", "starting_structure": "a calculated one from the Alexandria database"}, "ground_state": {"method": "r²SCAN", "program": "dft", "energy_above_hull_meV_per_atom": 10}, "notes_on_the_results": {"notes": ["By their coarse meshes of k-points, the list's energies can be several meV off.", "Spins are parallel out to 5.39 Å, and opposed in 1/3 of the Fe–Fe pairs at 7.61 Å and in half at 8.51 Å. The spins form alternating (001) layers, 7.6 Å apart.", "This is the lowest state found from seven collinear starts. The list's distances and energies, per Fe, are from rougher runs with fewer k-points, on the structure relaxed from parallel spins. With the full k-points, and relaxed only where that promised a gain, this state lies 19.6 meV per Fe below parallel spins. Relaxing this order promised next to no gain, so its structure is the one to which the parallel start relaxed. The list leaves out further states, from +62 up."]}}